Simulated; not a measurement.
{"formula": "Y2MgSe4", "space_group": "I-42d", "property": "band gap", "method": {"name": "HSE06, without phonons or spin–orbit coupling, but for the values that name the coupling", "program": "dft", "known_error": "In our tests on 150 semiconductors to which it gave 1 to 4 eV, HSE06 missed the measured gap by 0.3 eV on average, and was up to about 1 eV too narrow in ionic ones."}, "notes": ["In our tests on 16 gaps under 4 eV, HSE06 with the coupling was 0.2 eV narrower than measured on average, and it can be 1 eV narrower in an ionic crystal."], "caution": "The crystal's structure or ground state is in some doubt; see the notes after the results.", "values": {"band_gap_eV": 2.58, "gap_type": "direct", "valence_top_at": "Γ", "conduction_bottom_at": "Γ", "least_direct_gap_eV": 2.58, "band_gap_with_spin_orbit_eV": 2.53}, "structure": {"cell": {"a": 9.583, "c": 8.411}, "sites": [["Y", "8d", 0.2702, 0.25, 0.125], ["Mg", "4a", 0, 0, 0], ["Se", "16e", 0.0481, 0.2496, 0.36]], "relaxed_in": "r²SCAN", "starting_structure": "a calculated one from the Materials Project"}, "ground_state": {"method": "r²SCAN", "program": "dft", "energy_above_hull_meV_per_atom": 47, "band_gap_eV": 2.14, "magnetic_order": "none"}, "notes_on_the_results": {"notes": ["The gap with spin–orbit coupling is HSE06's, less the 0.05 eV that the coupling takes from the gap in r²SCAN on this structure.", "The remaining notes are on the crystal's structure and ground state.", "The crystal's relaxation moved far from the starting structure.", "Another structure of this formula, one from the Materials Project in space group Fd-3m, lies 45 meV per atom below the crystal."]}, "run_times": {"this_property": ["HSE06 single point with band energies (14 atoms, 3×3×3 k-mesh, bands at 3 k-points): 28 s on 16 vCPUs (Intel Xeon).", "r²SCAN+SOC single point with band energies (14 atoms, 3×3×3 k-mesh, with a search for the band edges over many further k-points): 73 s on 16 vCPUs (Intel Xeon).", "Together these used 27 vCPU-minutes.", "Of these, the runs added for a study of the band edges with spin–orbit coupling (methods run: r²SCAN+SOC) used 19 vCPU-minutes.", "A calculation may also rest on runs that weren't added for it."]}}